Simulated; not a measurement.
{"formula": "ErFe4Ge2", "space_group": "P4_2/mnm", "property": "Bader charges", "method": {"name": "r²SCAN, with Bader's analysis of the density", "program": "our DFT code", "known_error": "In our tests on ten compounds of lanthanides with 4f in the core, our DFT code's charge on the lanthanide was 0.03 to 0.08 e higher than VASP's, and no other element's differed by more."}, "notes": ["A Bader charge is not an oxidation state: in a salt it's usually smaller, and in an alloy it also counts how the atoms share the space.", "Our own script averages the atoms' charges, and gives any maximum of the density on a bond between two like atoms of a non-metal or metalloid to those atoms.", "Electrons between the atoms, as in an electride, count as an atom's unless the density has a maximum there.", "The remaining notes are on the crystal's structure and ground state.", "Er is calculated as trivalent, with its 4f electrons held in the core, so their moment and levels are left out. Its PAW file is pslibrary's, regenerated with an added f projector that was set by agreement with VASP.", "r²SCAN puts the magnetic metals Cr, Fe and Co too low in energy beside many of their compounds, so one that has been made can seem unstable, most of all where that element is among its competing phases.", "r²SCAN can give a metal moments that are too large, or that the real one lacks, and can choose the wrong order."], "caution": "The crystal's structure or ground state is in some doubt; see the notes after the results.", "values": {"mean_charges_e": {"Er": 1.57, "Fe": 0.06, "Ge": -0.91}, "mean_basin_volumes_Å3": {"Er": 15.7, "Fe": 13.0, "Ge": 18.6}}, "structure": {"cell": {"a": 7.687, "c": 3.549}, "sites": [["Er", "2a", 0, 0, 0], ["Fe", "8i", 0.1524, 0.578, 0], ["Ge", "4f", 0.2839, 0.2839, 0]], "relaxed_in": "r²SCAN", "starting_structure": "a calculated one from the Materials Project"}, "ground_state": {"method": "r²SCAN", "program": "our DFT code", "energy_above_hull_meV_per_atom": 63, "magnetic_order_without_4f_moments": "ferromagnetic"}, "notes_on_the_results": {"notes": ["The remaining notes are on the crystal's structure and ground state.", "Another structure of this formula, one from the Materials Project in space group Pnnm, lies 29 meV per atom below the crystal."]}, "run_times": {"this_property": ["Our DFT code, r²SCAN single point with Bader charges (14 atoms, 448 k-points, spin-polarised): 52 s on 16 vCPUs (AMD EPYC)."]}}